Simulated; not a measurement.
{"formula": "BaZnCo2F8", "space_group": "P-1", "property": "band gap", "method": {"name": "HSE06, without phonons or spin–orbit coupling", "program": "dft", "known_error": "In our tests on 44 magnetic insulators of 3d metals, HSE06 missed the measured gap, mostly an edge of absorption, by 0.7 eV on average, and was usually too wide."}, "notes": ["Whether the gap is direct is judged in the zone of the magnetic cell, which is twice as large as the crystal's primitive cell and folds its bands.", "Excitations within a partly filled d shell can absorb light far below this gap.", "The remaining notes are on the crystal's structure and ground state.", "r²SCAN+U can choose the wrong magnetic order, or give one to a crystal that really has none."], "values": {"band_gap_eV": 4.7, "gap_type": "direct", "least_direct_gap_eV": 4.7, "sizes_of_the_largest_moments_within_atomic_spheres_μB": {"Co": 2.59}}, "structure": {"cell": {"a": 4.456, "b": 4.973, "c": 7.77, "alpha": 94.18, "beta": 92.9, "gamma": 93.1}, "sites": [["Ba", "1a", 0, 0, 0], ["Zn", "1b", 0, 0, 0.5], ["Co", "2i", 0.48, 0.5321, 0.6933], ["F", "2i", 0.1342, 0.2361, 0.3175], ["F", "2i", 0.1784, 0.2363, 0.7163], ["F", "2i", 0.3435, 0.7302, 0.4861], ["F", "2i", 0.4532, 0.7283, 0.9169]], "relaxed_in": "r²SCAN+U (U = 2.3 eV on Co)", "starting_structure": "a calculated one from the Alexandria database"}, "ground_state": {"method": "r²SCAN+U", "program": "dft", "energy_above_hull_meV_per_atom": 105, "band_gap_eV": 3.73, "magnetic_order": "antiferromagnetic"}, "run_times": {"this_property": ["HSE06 single point (24 atoms, 16 k-points, spin-polarised): 55 s on 16 vCPUs (AMD EPYC)."]}}